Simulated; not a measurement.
{"formula": "Rb2SiP4O13", "space_group": "P-1", "property": "band gap", "method": {"name": "HSE06, without phonons or spin–orbit coupling, but for the values that name the coupling", "program": "dft"}, "notes": ["Coordinates of k are in the reciprocal axes of the conventional cell."], "values": {"band_gap_eV": 7.32, "gap_type": "indirect, but nearly direct", "valence_top_at": "zone-boundary point k = (0, 0.5, 0)", "conduction_bottom_at": "Γ", "least_direct_gap_eV": 7.34, "least_direct_gap_at": "Γ", "band_gap_with_spin_orbit_eV": 7.32}, "structure": {"cell": {"a": 4.865, "b": 7.73, "c": 15.182, "alpha": 84.41, "beta": 83.92, "gamma": 81.97}, "sites": [["Rb", "2i", 0.172, 0.2464, 0.4884], ["Rb", "2i", 0.226, 0.1883, 0.9704], ["Si", "2i", 0.0469, 0.4343, 0.2412], ["P", "2i", 0.1745, 0.9108, 0.6924], ["P", "2i", 0.1826, 0.8131, 0.2118], ["P", "2i", 0.3945, 0.7188, 0.8501], ["P", "2i", 0.4851, 0.5839, 0.3368], ["O", "2i", 0.0141, 0.1016, 0.7081], ["O", "2i", 0.0408, 0.2166, 0.2899], ["O", "2i", 0.0536, 0.653, 0.1933], ["O", "2i", 0.2036, 0.4871, 0.6715], ["O", "2i", 0.2196, 0.5812, 0.8266], ["O", "2i", 0.2303, 0.937, 0.134], ["O", "2i", 0.2965, 0.3582, 0.1555], ["O", "2i", 0.3029, 0.7934, 0.936], ["O", "2i", 0.3138, 0.448, 0.3096], ["O", "2i", 0.3214, 0.922, 0.6027], ["O", "2i", 0.3721, 0.8739, 0.77], ["O", "2i", 0.3846, 0.6497, 0.424], ["O", "2i", 0.4584, 0.7433, 0.2578]], "relaxed_in": "r²SCAN", "starting_structure": "a measured one from the Crystallography Open Database"}, "ground_state": {"method": "r²SCAN", "program": "dft", "energy_above_hull_meV_per_atom": 0, "band_gap_eV": 6.19, "magnetic_order": "none"}, "notes_on_the_results": {"notes": ["Spin–orbit coupling doesn't change the gap in r²SCAN on this structure, and so is taken not to change HSE06's."], "on_the_method": {"known_error": "In our tests on 19 crystals other than halides to which it gave over 6 eV, HSE06 missed the measured gap, mostly an edge of absorption, by 0.65 eV on average, and was usually too narrow."}}, "run_times": {"this_property": ["HSE06 single point with band energies (40 atoms, 12 k-points, bands at 6 k-points): 53 s on 16 vCPUs (AMD EPYC).", "r²SCAN+SOC single point with band energies (40 atoms, 20 k-points, with a search for the band edges over many further k-points): 43 s on 16 vCPUs (AMD EPYC).", "Together these used 26 vCPU-minutes.", "Of these, the runs added for a study of the band edges with spin–orbit coupling (methods run: r²SCAN+SOC) used 11 vCPU-minutes.", "A calculation may also rest on runs that weren't added for it."]}}